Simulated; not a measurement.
{"formula": "Ba2In3Sn4", "space_group": "Cmce", "property": "Mössbauer parameters", "of": {"nucleus": "119Sn"}, "method": {"name": "r²SCAN", "program": "dft", "known_error": "In our tests its isomer shifts missed 27 measured ones by 0.12 mm/s on average, and its splittings were typically a quarter off, and too large for tin(II)."}, "notes": ["The parameters are for atoms at rest. Velocities are for the γ ray of 23.87 keV. The splitting has the sign of eQVzz, for the excited level's tabulated quadrupole moment Q of −132 mb (Stone, IAEA, INDC(NDS)-0833, 2021). A site's number counts its element's sites in the structure's order.", "The isomer shift is against CaSnO₃ or SnO₂, from the density at the nucleus by a straight line that is fitted to the measured shifts of 27 sites. How well it ranks similar crystals hasn't been tested.", "Spin–orbit coupling is left out, which can move the gradients at and beside In and Sn. In our tests it moved some heavy elements' by next to nothing, and Bi's in Bi₂Se₃ by over half.", "Where the asymmetry is near 1, the signs and Vzz's axis say little.", "The remaining notes are on the crystal's structure and ground state.", "r²SCAN puts grey tin, the reference for Sn, about 0.1 eV per atom too far below white tin, the metal (against the real difference in Mehl et al., arXiv:2010.07168). So a metal's formation energy can be about 0.1 eV too high for each Sn atom, as our fit to measured intermetallics also finds, with a wide scatter. That changes its energy above the hull only where elemental Sn is a competing phase."], "structure": {"cell": {"a": 6.885, "b": 17.483, "c": 9.163}, "sites": [["Ba", "8f", 0, 0.1132, 0.4169], ["In", "4a", 0, 0, 0], ["In", "8e", 0.25, 0.2795, 0.25], ["Sn", "8e", 0.25, 0.4458, 0.25], ["Sn", "8f", 0, 0.1849, 0.0429]], "relaxed_in": "r²SCAN", "starting_structure": "a calculated one from the Alexandria database"}, "values": {"sites": {"Sn1": {"isomer_shift_mm_per_s": 2.32, "quadrupole_splitting_mm_per_s": -1.4, "Vzz_1e21_V_per_m2": 16.5, "asymmetry": 0.4, "Vzz_axis": "at 90° to its shortest bond (to In)"}, "Sn2": {"isomer_shift_mm_per_s": 2.45, "quadrupole_splitting_mm_per_s": -0.91, "Vzz_1e21_V_per_m2": 9.88, "asymmetry": 0.85, "Vzz_axis": "at 35° to its shortest bond (to In)"}}, "mean_isomer_shift_mm_per_s": 2.38}, "ground_state": {"method": "r²SCAN", "program": "dft", "energy_above_hull_meV_per_atom": 42, "magnetic_order": "none"}, "notes_on_the_results": {"notes": ["At Sn2, a coarser mesh of k-points changes the quadrupole splitting by 0.04 mm/s.", "By Löwdin's projections, Sn1's valence shell holds 1.42 s and 2.65 p electrons, of which the p orbital along the axis of Vzz holds 0.75 electrons, and the two across it 0.95 each on average; Sn2's valence shell holds 1.46 s and 2.57 p electrons, of which the p orbital along the axis of Vzz holds 0.77 electrons, and the two across it 0.90 each on average. These counts move charge from anions to cations, so they compare only between sites with like neighbours, and to about 0.03 electron. In our tests an imbalance of under 0.2 electron followed the gradient poorly. In a few test crystals an s electron was worth about +3.6 mm/s of shift, and a p electron −0.4."]}, "run_times": {"this_property": ["r²SCAN single point with electric field gradients, 2 runs (18 atoms): 16 s (360 k-points) and 17 s (160 k-points) on 16 vCPUs.", "r²SCAN single point (18 atoms, 160 k-points): 19 s on 16 vCPUs (AMD EPYC).", "Together these used 14 vCPU-minutes."]}}